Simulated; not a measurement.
{"formula": "WO3", "space_group": "Im-3", "property": "elastic stiffness", "method": {"name": "r²SCAN, from the stresses under strains of about 1% with the atoms relaxed, at 0 K", "program": "dft", "known_error": "In our tests of r²SCAN on semiconductors and insulators without moments, the bulk modulus was typically 6% from the measured one (167 crystals), and the shear modulus 4%, mostly too high (57)."}, "notes": ["The constants are the independent ones, in Voigt's notation.", "The first three moduli are a polycrystal's, as Hill's means of Reuss's and Voigt's bounds, and they give the sound speeds and the Debye temperature. The hydrostatic bulk modulus is a single crystal's, in the limit of zero pressure. The minimum conductivity is Cahill's estimate of what vibrations alone would carry in the same solid fully disordered, at high temperature, and isn't the crystal's.", "An elastically stable crystal can still have unstable vibrations.", "The values leave out spin–orbit coupling.", "The remaining notes are on the crystal's structure and ground state.", "The gap in r²SCAN is typically 20 to 30% too narrow, by our tests.", "With spin–orbit coupling a gap in r²SCAN is usually too narrow, so it needn't be nearer the real one than the gap without."], "caution": "The crystal's structure or ground state is in some doubt; see the notes after the results.", "structure": {"cell": {"a": 7.476}, "sites": [["W", "8c", 0.25, 0.25, 0.25], ["O", "24g", 0, 0.2159, 0.2802]], "relaxed_in": "r²SCAN", "starting_structure": "a calculated one from the Materials Project"}, "values": {"bulk_modulus_GPa": 45.2, "shear_modulus_GPa": 89.5, "young_modulus_GPa": 162, "poisson_ratio": -0.1, "elastically_stable": true, "elastic_constants_GPa": {"C11": 200, "C12": -32.3, "C44": 75.1}, "density_g_per_cm3": 7.37, "hydrostatic_bulk_modulus_GPa": 45.2, "bulk_modulus_bounds_GPa": [45.2, 45.2], "shear_modulus_bounds_GPa": [87.5, 91.6], "universal_anisotropy_index": 0.23, "bulk_over_shear_modulus": 0.5, "young_moduli_along_x_y_z_GPa": [188, 188, 188], "linear_compressibilities_along_x_y_z_per_TPa": [7.37, 7.37, 7.37], "longitudinal_sound_speed_km_per_s": 4.73, "transverse_sound_speed_km_per_s": 3.49, "mean_sound_speed_km_per_s": 3.75, "debye_temperature_K": 475, "minimum_lattice_thermal_conductivity_W_per_m_K": 1.2}, "measured": ["Measured on WO3 (phase not stated): Debye temperature 380 K (1 to 55 K, calorimetric, heat capacity).", "Measured on WO3 (P21/c): bulk modulus 27 GPa.", "Measured on WO3 (P21/c): density 7.13 g/cm³.", "Measured on WO3 (P21/c): density 7.16 g/cm³ (crystalline, approximate)."], "ground_state": {"method": "r²SCAN", "program": "dft", "energy_above_hull_meV_per_atom": 41, "magnetic_order": "none"}, "notes_on_the_results": {"notes": ["The remaining notes are on the crystal's structure and ground state.", "The crystal lies 41 meV per atom above another structure of this formula, a measured one (COD 2106293) in space group P-1."]}, "run_times": {"this_property": ["r²SCAN relaxation in a fixed cell for the elastic constants, 2 runs (16 atoms, 5×5×5 k-mesh): 13 s (6 steps) and 15 s (5 steps) on 16 vCPUs (AMD EPYC).", "r²SCAN relaxation in a fixed cell for the elastic constants (16 atoms, 5×5×5 k-mesh, 1 step): 10 s on 4 vCPUs (AMD EPYC).", "Together these used 8.1 vCPU-minutes."]}}